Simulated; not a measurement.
{"formula": "NiCu2", "space_group": "Pnma", "property": "electric field gradients and quadrupole couplings", "method": {"name": "r²SCAN", "program": "our DFT code", "known_error": "In our tests on 74 crystals, 83 quadrupole couplings of various elements lay typically 10% from the measured ones, and within 25% four times in five, though small ones can be far off."}, "notes": ["The gradients are for atoms at rest. Vzz is the tensor's principal value of largest size. A coupling is the size of eQVzz/h, for the isotope's tabulated quadrupole moment Q (Stone, IAEA, INDC(NDS)-0833, 2021). A site's number counts its element's sites in the structure's order.", "The gradient at Ni is less sure than the known error says. In our repeats of gradients over 0.3 × 10²¹ V/m² that passed our other checks, our DFT code's and VASP's sizes differed by over a quarter at 17 of 48 sites of Ni and 12 of 44 of Ir, against 4% of all others."], "caution": "Some of these results are doubtful; see the notes after them.", "values": {"sites": {"Ni": {"Vzz_1e21_V_per_m2": 0.3, "asymmetry": 0.64, "isotope": "61Ni", "quadrupole_coupling_size_MHz": 1.16, "highest_NQR_line_MHz": 0.616}, "Cu1": {"Vzz_1e21_V_per_m2": 0.94, "asymmetry": 0.23, "Vzz_axis": "at 47° to its shortest bond (to Ni)", "isotope": "63Cu", "quadrupole_coupling_size_MHz": 5.0, "highest_NQR_line_MHz": 2.52}, "Cu2": {"Vzz_1e21_V_per_m2": -0.51, "asymmetry": 0.3, "Vzz_axis": "at 26° to its shortest bond (to Ni)", "isotope": "63Cu", "quadrupole_coupling_size_MHz": 2.73, "highest_NQR_line_MHz": 1.39}}}, "structure": {"cell": {"a": 4.988, "b": 3.553, "c": 7.47}, "sites": [["Ni", "4c", 0.1237, 0.25, 0.0811], ["Cu", "4c", 0.1229, 0.25, 0.7512], ["Cu", "4c", 0.1258, 0.25, 0.416]], "relaxed_in": "r²SCAN", "starting_structure": "a calculated one from the Alexandria database"}, "ground_state": {"method": "r²SCAN", "program": "our DFT code", "energy_above_hull_meV_per_atom": 39, "magnetic_order": "none"}, "notes_on_the_results": {"notes": ["By Löwdin's projections, Cu1's d orbitals hold 9.77 electrons, and dxy + dx²−y² − (dxz + dyz)/2 − dz² is −0.01, with z along the axis of Vzz; Cu2's d orbitals hold 9.77 electrons, and dxy + dx²−y² − (dxz + dyz)/2 − dz² is +0.01, with z along the axis of Vzz. These counts move charge from anions to cations, so they compare only between sites with like neighbours, and to about 0.03 electron. A positive imbalance makes Vzz more positive, but uneven p orbitals, which aren't counted, often outweigh it.", "At Ni, a coarser mesh of k-points may change the gradient by up to a quarter, or by 0.04 × 10²¹ V/m² where it is small.", "The remaining notes are on the crystal's structure and ground state.", "Another structure of this formula, one from Alexandria in space group P-3m1, lies 18 meV per atom below the crystal."]}, "run_times": {"this_property": ["Our DFT code, r²SCAN single point with electric field gradients, 2 runs (12 atoms): 9 s (700 k-points) and 27 s (1,404 k-points) on 16 vCPUs (AMD EPYC).", "Our DFT code, r²SCAN single point (12 atoms, 700 k-points): 27 s on 16 vCPUs (Intel Xeon).", "Together these used 17 vCPU-minutes."]}}